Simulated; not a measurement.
{"formula": "Ag3AsS4", "space_group": "Pmn2_1", "property": "point defect", "of": {"defect": "F on S's site", "site": ["S", "2a", 0, 0.1029, 0.6101]}, "method": {"name": "HSE06 supercell at one k-point, with the atoms held where r²SCAN left them after a search in PBEsol, and corrected for its size", "program": "VASP 6.6.1, with our DFT code for the band gap and the permittivities, and pydefect 0.10.1 for the correction", "known_error": "Twenty donors' levels were 0.13 eV from measured ones on average, but the eight deeper than 0.1 eV were 0.3 off and the worst 1.2."}, "notes": ["Only the nearest neighbours are listed, so longer bonds may be left out.", "The remaining notes are on the crystal's structure and ground state.", "r²SCAN puts Cu's and Ag's filled d levels too high, so such a compound's gap is typically 0.6 to 1.1 eV too narrow, and can close."], "caution": "Some of these results are doubtful; see the notes after them.", "structure": {"cell": {"a": 7.817, "b": 6.987, "c": 6.615}, "sites": [["Ag", "2a", 0, 0.1495, 0], ["Ag", "4b", 0.2327, 0.3096, 0.46], ["As", "2a", 0, 0.8143, 0.4792], ["S", "2a", 0, 0.1029, 0.6101], ["S", "2a", 0, 0.8132, 0.1485], ["S", "4b", 0.2294, 0.6592, 0.5839]], "relaxed_in": "r²SCAN", "starting_structure": "a measured one from the Crystallography Open Database"}, "values": {"host_band_gap_eV": 1.56, "stable_charges": null, "transition_levels": [{"charges": "+1/-1", "above_valence_band_eV": null, "below_conduction_band_eV": null}]}, "ground_state": {"method": "r²SCAN", "program": "our DFT code", "energy_above_hull_meV_per_atom": 0, "magnetic_order": "none"}, "notes_on_the_results": {"notes": ["Charges from +1 to −1 were calculated, in a supercell of 48 atoms whose images lie 9.6 Å apart. There, at one mean-value k-point, away from Γ, VASP relaxed eleven defect structures with PBEsol, and then, with r²SCAN, the best at each charge that the defect held. A relaxation stops, often at its first step in the second functional, once it is predicted to gain under 4 meV more in the first or 8 meV in the second, and that gain is counted. One that runs out of steps may have up to 50 meV left. The size correction (after Kumagai and Oba) uses a static permittivity of 9.7 to 10.3 by axis. Of three sites it is on the one that is lowest at a charge of +1, by 0.02 and 0.13 eV in PBEsol. Its other charges were started only there, and on another site its levels may differ.", "VASP then ran HSE06 on three of the defect's structures and on the perfect cell, with the atoms held. Those are the states that were stable in r²SCAN or might become so, and the hybrid hasn't tested any other charge. The valence-band top is the perfect cell's highest level, moved by r²SCAN's step from its k-point to the true top, and the gap of 1.6 eV is HSE06's by our DFT code.", "As the Fermi level rises through the gap, the defect's charge seems to go from +1 to −1. (+1/−1) isn't settled: at a charge of 0, the search for a trapped electron found only one that has at most a quarter of its orbital on any one atom, and whose depth this method can't give. Whatever that state's energy, the charges +1 and −1 cross 1.00 eV above the valence-band top and 0.56 eV below the conduction-band bottom, so the donor level is at least that deep. The charge of −1 may not be stable at all, since the state at a charge of 0 may lie lower.", "Counting from the valence-band top, the study from r²SCAN's energies, in the same gap, has (+1/−1) unsettled at 0.83 eV.", "At a charge of +1, it has 1 As at 1.77 Å, where S had 1 As at 2.19 Å and 3 Ag at 2.53 to 2.60 Å, and lies 0.8 Å off the site, and 2 Ag atoms have moved 0.7 Å away from the defect's site. At a charge of −1, it has 3 Ag at 2.29 to 2.36 Å, where S had 1 As at 2.19 Å and 3 Ag at 2.53 to 2.60 Å, and lies 1.0 Å off the site.", "These further numbers aren't settled. By HSE06's own states, at +1, 0 and −1, (+1/0) lies 0.24 eV inside the conduction band."]}, "run_times": {"this_property": ["Our DFT code, r²SCAN single point (16 atoms, 36 k-points): 10 s on 4 vCPUs (AMD EPYC).", "Our DFT code, HSE06 single point with band energies (16 atoms, 54 k-points, bands at 2 k-points): 3.8 min on 16 vCPUs (AMD EPYC).", "Our DFT code, r²SCAN single point with band energies (16 atoms, 54 k-points, bands at 4 k-points): 17 s on 4 vCPUs (AMD EPYC).", "Our DFT code, r²SCAN DFPT Γ-point phonons, permittivity and Born charges with their ground state (16 atoms, 72 k-points, 294-point k-mesh for the density and further k-points of its own for the field's response): 5.4 min on 16 vCPUs (AMD EPYC).", "pydefect, finite-size charge corrections, 15 runs: 1 to 3 s each on 4 vCPUs (AMD EPYC), summing to 32 s.", "Its runs, timed or not, include those on the perfect crystal, and the semilocal search for the defect's structures."]}}